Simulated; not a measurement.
{"formula": "Sr3WN4", "space_group": "Pmn2_1", "property": "point defect", "of": {"defect": "V on W's site"}, "method": {"name": "DD-RSH-CAM supercell at one k-point, with the atoms held where r²SCAN left them after a search in PBEsol, and corrected for its size", "program": "VASP 6.6.1, with our DFT code for the band gap and the permittivities, and pydefect 0.10.1 for the correction", "known_error": "Only four levels of V to Ni in semiconductors were checked, which were 0.5 eV from measured ones on average and up to 1.2."}, "notes": ["Charges from +1 to −1 were calculated, in a supercell of 64 atoms whose images lie 11.4 Å apart. There, at one mean-value k-point, away from Γ, VASP relaxed 13 defect structures with PBEsol, and then, with r²SCAN, the best at each charge that the defect held. A relaxation stops, often at its first step in the second functional, once it is predicted to gain under 4 meV more in the first or 8 meV in the second, and that gain is counted. One that runs out of steps may have up to 50 meV left. The size correction (after Kumagai and Oba) uses a static permittivity of 8.9 to 11.7 by axis.", "Where V has a partly filled d or f shell, its levels are less sure, since its structures and spins come from semilocal functionals, and a hybrid too can misplace such a shell.", "Only the nearest neighbours are listed, so longer bonds may be left out.", "The remaining notes are on the crystal's structure and ground state.", "The gap in r²SCAN is typically 20 to 30% too narrow, by our tests."], "caution": "Some of these results are doubtful; see the notes after them.", "values": {"host_band_gap_eV": 3.81, "stable_charges": [1, 0, -1], "transition_levels": [{"charges": "+1/0", "above_valence_band_eV": 0.89, "below_conduction_band_eV": 2.92}, {"charges": "0/-1", "above_valence_band_eV": 1.78, "below_conduction_band_eV": 2.03}]}, "structure": {"cell": {"a": 7.922, "b": 6.885, "c": 5.69}, "sites": [["Sr", "2a", 0, 0.1437, 0], ["Sr", "4b", 0.2433, 0.3255, 0.4989], ["W", "2a", 0, 0.821, 0.4662], ["N", "2a", 0, 0.0878, 0.5459], ["N", "2a", 0, 0.8161, 0.142], ["N", "4b", 0.2023, 0.692, 0.5525]], "relaxed_in": "r²SCAN", "starting_structure": "a calculated one from the Open Quantum Materials Database"}, "ground_state": {"method": "r²SCAN", "program": "our DFT code", "energy_above_hull_meV_per_atom": 49, "magnetic_order": "none"}, "notes_on_the_results": {"notes": ["VASP then ran DD-RSH-CAM on four of the defect's structures and on the perfect cell, with the atoms held. Those are the states that were stable in r²SCAN or might become so, with any other spin that lay lowest in PBEsol but that neither of the two could hold, and the hybrid hasn't tested any other charge. The valence-band top is the perfect cell's highest level, moved by r²SCAN's step from its k-point to the true top, and the gap of 3.8 eV is DD-RSH-CAM's by our DFT code. These values leave out spin–orbit coupling, which hardly changes the ground state's gap. DD-RSH-CAM's share of exact exchange falls from 100% at short range to 22% at long range, which is the inverse of the crystal's electronic permittivity, and is half way between at 0.4 Å. Where a band edge is made of d levels whose shell isn't full, DD-RSH-CAM's gap can be far too wide: by 1 to 3 eV in the monoxides from MnO to NiO (Liu et al., 2020, J. Phys.: Condens. Matter 32, 015502). In our tests it is 0.7 eV too wide in TiO₂, whose shell is empty, and in LiCoO₂, whose cobalt has no moment, it is 6.5 eV where HSE06 gives 4.2.", "As the Fermi level rises through the gap, the defect's charge goes from +1 to 0, then −1. (+1/0) lies 0.89 eV above the valence-band top and 2.92 eV below the conduction-band bottom. (0/−1) lies 1.78 eV above the valence-band top and 2.03 eV below the conduction-band bottom.", "Counting from the valence-band top, the study from r²SCAN's energies, in HSE06's gap of 3.1 eV, has (+1/0) unsettled at 0.27 eV; (0/−1) at 1.21 eV. That puts (0/−1) 1.92 eV below HSE06's conduction-band bottom. That study's energy at a charge of 0 isn't plain r²SCAN's, whose self-interaction tends to spread a carrier. The trapped hole's energy is taken from its orbital, as calculated in the same structure without that carrier.", "At a charge of −1, it has 4 N at 1.78 to 1.87 Å, where W had 4 N at 1.85 to 1.90 Å. At a charge of 0, with one unpaired electron and 94% of the atoms' spin on three N and one V, it has 4 N at 1.77 to 1.85 Å, where W had 4 N at 1.85 to 1.90 Å. At a charge of +1, with two unpaired electrons and 96% of the atoms' spin on one V and four N, it has 4 N at 1.77 to 1.84 Å, where W had 4 N at 1.85 to 1.90 Å.", "At a charge of 0, DD-RSH-CAM leaves a force of 1.0 eV/Å, net of any in the perfect cell, on an atom, so that state might gain up to some tenths of an eV by relaxing. With self-interaction taken out, the study in r²SCAN traps a hole 1.21 eV from the valence-band top, at a charge of 0. Methods can differ by half an eV or more on such a carrier, even on one structure.", "The remaining notes are on the crystal's structure and ground state.", "The crystal lies 49 meV per atom above another structure of this formula, one built by analogy with a form of Sr₃MoN₄, in space group C2/c."]}, "run_times": {"this_property": ["Our DFT code, r²SCAN DFPT permittivity and Born charges with their ground state (16 atoms, 48 k-points, further k-points of its own for the field's response): 66 s on 4 vCPUs (Intel Xeon).", "Our DFT code, RPA@r²SCAN dielectric matrix at one q-point with its ground state (16 atoms, 2 k-points, 1,295 empty bands, 150 eV screening cutoff): 27 s on 16 vCPUs (AMD EPYC).", "Our DFT code, DD-RSH-CAM single point (16 atoms, 36 k-points): 1.8 min on 16 vCPUs (Intel Xeon).", "Our DFT code, DD-RSH-CAM's screened stand-in single point with band energies (16 atoms, 36 k-points, bands at 1 k-point): 1.8 min on 16 vCPUs (Intel Xeon).", "Our DFT code, r²SCAN single point (16 atoms, 36 k-points): 10 s on 4 vCPUs (AMD EPYC).", "Our DFT code, HSE06 single point with band energies (16 atoms, 36 k-points, bands at 1 k-point): 65 s on 16 vCPUs (AMD EPYC).", "Our DFT code, r²SCAN single point with band energies (16 atoms, 90 k-points, bands at 4 k-points): 20 s on 4 vCPUs (AMD EPYC).", "Our DFT code, r²SCAN DFPT Γ-point phonons, permittivity and Born charges with their ground state (16 atoms, 48 k-points, further k-points of its own for the field's response): 57 s on 16 vCPUs (AMD EPYC).", "pydefect, finite-size charge corrections, 19 runs: 2 to 3 s each on 4 vCPUs (AMD EPYC), summing to 43 s.", "Its runs, timed or not, include those on the perfect crystal, and the semilocal search for the defect's structures."]}}